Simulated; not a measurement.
{"formula": "YNi6Si6", "space_group": "P-4b2", "property": "relaxed structure and formation energy", "method": {"name": "r²SCAN", "program": "dft", "known_error": "On alloys and other crystals with few anions or none in our tests, it missed measured formation enthalpies by 0.05 eV per atom and volumes by 1.5% on average. Its competing phases and elements may have used any of our builds. Put on one zero, their energies agreed within 0.13 meV per atom in nine of ten, but about one magnetic run in fifty ended in another state."}, "notes": ["A learned potential took the relaxation's first steps, and DFT finished it. No distortion of lower symmetry was looked for, except any that an order of spins or orbitals brings, so the crystal may be unstable against one.", "The hull is built from a list of measured and predicted phases of these elements, in the same method. Most of those were relaxed by a learned potential and then loosely by DFT, which in a few left the potential's cell as it was.", "In our tests the cohesive energies of 22 transition metals missed by 0.4 eV per atom on average, and a compound carries its elements' errors in proportion.", "The states at the Fermi level are averaged over about 0.1 eV.", "A label such as Y1 counts that element's sites, in the structure's order.", "The formation energy is relative to hcp Y (ferromagnetic in r²SCAN, unlike the real metal; the moments lower that metal by about 40 meV per Y atom), ferromagnetic fcc Ni and diamond Si."], "caution": "Some of these results are doubtful; see the notes after them.", "structure": {"cell": {"a": 7.674, "c": 11.092}, "sites": [["Y", "2c", 0, 0.5, 0], ["Y", "2d", 0, 0.5, 0.5], ["Ni", "8i", 0.0571, 0.3107, 0.249], ["Ni", "8i", 0.1246, 0.8647, 0.9266], ["Ni", "8i", 0.158, 0.1773, 0.6237], ["Si", "8i", 0.0694, 0.7119, 0.7491], ["Si", "8i", 0.1093, 0.1372, 0.4209], ["Si", "8i", 0.1573, 0.8313, 0.1311]], "relaxed_in": "r²SCAN", "before_relaxation": {"source": "a calculated one from the Materials Cloud three-dimensional crystals database, as copied in the data set Massive Atomic Diversity", "space_group": "P-4b2", "cell": {"a": 7.659, "c": 11.09}, "sites": [["Y", "2c", 0, 0.5, 0], ["Y", "2d", 0, 0.5, 0.5], ["Ni", "8i", 0.0576, 0.3105, 0.2489], ["Ni", "8i", 0.1257, 0.8634, 0.9271], ["Ni", "8i", 0.1576, 0.1768, 0.6241], ["Si", "8i", 0.0692, 0.7114, 0.7492], ["Si", "8i", 0.1103, 0.1387, 0.4213], ["Si", "8i", 0.1557, 0.8321, 0.1308]]}}, "values": {"formation_energy_eV_per_atom": -0.661, "energy_above_hull_meV_per_atom": 0, "cohesive_energy_eV_per_atom": 5.28, "band_gap_eV": 0.0, "states_at_fermi_level_per_eV_per_atom": 0.27, "unenhanced_sommerfeld_coefficient_mJ_per_K2_per_mol_of_atoms": 0.63, "density_g_per_cm3": 6.2, "volume_Å3_per_atom": 12.56, "magnetic_order": "none", "dimensions_of_bonding": 3, "is_polar": false, "nearest_neighbours_Å": {"Ni–Si": 2.26, "Y–Si": 3.04, "Y–Ni": 3.07}, "neighbours": {"Y1": "12 Ni (4 at 3.07, 4 at 3.15 and 4 at 3.17 Å) and 12 Si (4 at 3.17 and 8 at 3.27 Å)", "Y2": "12 Si (4 at 3.04, 4 at 3.25 and 4 at 3.30 Å) and 12 Ni (4 at 3.08, 4 at 3.17 and 4 at 3.26 Å)", "Ni1": "6 Si at 2.26 to 2.56 Å, 3 Ni (2 at 2.49 and 1 at 2.57 Å) and 2 Y at 3.15 and 3.17 Å [1 more Ni at 3.04 Å]", "Ni2": "5 Si at 2.30 to 2.36 Å, 4 Ni (1 at 2.49, 2 at 2.58 and 1 at 2.82 Å) and 2 Y at 3.07 and 3.17 Å [1 more Ni at 3.07 Å]", "Ni3": "7 Si at 2.26 to 2.72 Å, 2 Ni at 2.49 and 2.57 Å and 2 Y at 3.08 and 3.26 Å", "Si1": "6 Ni at 2.26 to 2.56 Å, 3 Si (1 at 2.39, 1 at 2.45 and 1 at 2.47 Å) and 2 Y at 3.25 and 3.27 Å", "Si2": "5 Ni at 2.26 to 2.38 Å, 4 Si (1 at 2.39, 2 at 2.59 and 1 at 2.69 Å) and 2 Y at 3.04 and 3.30 Å [1 more Si at 3.26 Å]", "Si3": "7 Ni at 2.30 to 2.72 Å, 2 Si at 2.45 and 2.47 Å and 2 Y at 3.17 and 3.27 Å"}, "lowest_mixture_of_other_formulas": [{"formula": "NiSi", "space_group": "Pnma", "share_of_atoms": 0.615, "formation_energy_eV_per_atom": -0.475, "structure_is_from": "the Materials Project"}, {"formula": "YNi2Si2", "space_group": "I4/mmm", "share_of_atoms": 0.385, "formation_energy_eV_per_atom": -0.873, "structure_is_from": "the Materials Project"}], "energy_above_that_mixture_meV_per_atom": -33}, "notes_on_the_results": {"notes": ["Learned potentials relaxed some other structures of this formula and put them higher, and DFT didn't calculate them, so one may still be lower.", "No lower state came from starting with parallel spins."]}, "run_times": {"relaxation_and_ground_state": ["The learned potential PET-OMat, first guess at the structure, which DFT may not use (52 atoms): 11 s on 4 vCPUs (AMD EPYC).", "r²SCAN single point, 5 runs (52 atoms): from 20 s (64 k-points, light settings) to 45 s (150 k-points) on 16 vCPUs (AMD EPYC), summing to 2.9 min.", "r²SCAN relaxation (52 atoms, 64 k-points, 5 steps): 46 s on 16 vCPUs (AMD EPYC).", "r²SCAN single point with band energies (52 atoms, 72 k-points, bands at 61 k-points): 83 s on 16 vCPUs (AMD EPYC).", "Together these used 81 vCPU-minutes."]}}